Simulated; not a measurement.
{"formula": "Pt8CuGa2", "space_group": "C2/m", "property": "orbital make-up of the electronic states", "method": {"name": "r²SCAN, with Löwdin's projections of the states", "program": "our DFT code", "known_error": "In our tests on 61 crystals, our DFT code and VASP agreed within 0.05 eV on a centre and 1 point on a share nine times in ten, but another choice of orbitals often changes a share by 10 to 60% of itself, and typically moves a centre by 0.1 eV, or by 0.3 for an early metal's d and 0.7 for a metal's p."}, "notes": ["Our DFT code projects the states on free atoms' orbitals, made orthogonal by Löwdin's method, and our own script averages over energy, so counts and shares are approximate.", "A shell's centre is the mean energy of the middle 80% of its filled states, over all its element's atoms, and its marks are the means around their 10% and 90% points. Its count includes its share of the bonds, so a formally empty shell has one too.", "Energies are from the Fermi level, and states are counted down to −12 eV, or −17 for Ga 4s and Ga 4p. A shell may have gaps between its marks, so its centre is a mean and needn't be a level. Weight in a distant band can pull a mark far out, and the centre too.", "Densities of states are of both spins, and are converged to about 5%, except beside narrow peaks and in dips. Those at the Fermi level are averaged over about 0.1 eV, so beside a steep edge they take in its tail.", "The rest of the states lies in shells that aren't named, such as most elements' outer s, or in no orbital, as between the atoms. Most metals' empty p shells aren't projected on, so their neighbours' counts and shares take in part of that weight.", "These states are calculated without spin–orbit coupling, which would split Pt 5d."], "structure": {"cell": {"a": 13.899, "b": 3.981, "c": 6.19, "beta": 107.71}, "sites": [["Pt", "4i", 0.0971, 0, 0.4622], ["Pt", "4i", 0.1759, 0, 0.9307], ["Pt", "4i", 0.3519, 0, 0.784], ["Pt", "4i", 0.4559, 0, 0.2676], ["Cu", "2a", 0, 0, 0], ["Ga", "4i", 0.2799, 0, 0.3436]], "relaxed_in": "r²SCAN", "starting_structure": "a calculated one from the Alexandria database"}, "values": {"filled_shells": {"Pt 5d": {"electrons_per_atom": 9.0, "centre_eV": -3.41, "lower_mark_eV": -6.0, "upper_mark_eV": -0.9}, "Cu 3d": {"electrons_per_atom": 9.7, "centre_eV": -2.35, "lower_mark_eV": -4.1, "upper_mark_eV": -1.1}, "Ga 4s": {"electrons_per_atom": 1.1, "centre_eV": -7.96, "lower_mark_eV": -10.4, "upper_mark_eV": -2.8}, "Ga 4p": {"electrons_per_atom": 2.2, "centre_eV": -5.01, "lower_mark_eV": -8.3, "upper_mark_eV": -1.5}}, "states_at_the_fermi_level_per_eV_per_atom": 0.74, "mean_states_per_eV_per_atom_in_ranges_from_the_fermi_level": {"−1.5 to 0 eV": 1.03, "−0.3 to 0 eV": 0.64, "0 to 0.3 eV": 0.6, "0 to 1.5 eV": 0.4}, "shares_at_the_fermi_level_percent": {"Pt 5d": 84, "Ga 4p": 4, "Cu 3d": 3, "Ga 4s": 1, "the rest": 8}, "states_at_the_fermi_level_per_eV_per_atom_of_its_element": {"Pt 5d": 0.85, "Cu 3d": 0.2, "Ga 4s": 0.045, "Ga 4p": 0.18}}, "ground_state": {"method": "r²SCAN", "program": "our DFT code", "energy_above_hull_meV_per_atom": 79, "magnetic_order": "none"}, "notes_on_the_results": {"notes": ["Within 1.5 eV of the Fermi level the density of states, per eV and atom and averaged over about 0.1 eV, is highest (1.47) at the lower end of that range. Within 1.5 eV of the Fermi level it is lowest (0.28) at +1.40 eV."]}, "run_times": {"this_property": ["Our DFT code, r²SCAN single point with density of states (11 atoms, 486 k-points, 3,179-point k-mesh for the density of states): 79 s on 16 vCPUs (Intel Xeon)."]}}